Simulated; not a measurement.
{"formula": "TlBr", "space_group": "Pm-3m", "property": "the electronic permittivity and Born charges in a chosen functional, on the same structure", "method": {"name": "the electrons' response, starting from the crystal as relaxed in r²SCAN+rVV10", "program": "our DFT code", "settings": {"functional": "hse06"}, "run_in": "HSE06", "as_run": ["Our DFT code calculated the response to a field by perturbation theory in HSE06, on the structure from r²SCAN+rVV10."], "by_quantity": ["birefringence: HSE06, on the structure from r²SCAN+rVV10, of the electrons alone, at long wavelengths; in size", "electronic permittivity: HSE06, on the structure from r²SCAN+rVV10", "refractive index: HSE06, on the structure from r²SCAN+rVV10, of the electrons alone, at long wavelengths"], "in_general": "Perturbation theory in the chosen functional, with no U, gives the electrons' response to a uniform field, with local fields and exchange and correlation. The structure and magnetic order stay the ground state's, so a difference between functionals is the electrons' alone. Against about 20 crystals' measurements, the mean permittivity in PBEsol was typically 10% high, in r²SCAN 4% high and in HSE06 2% off, more at narrow gaps. Our DFT code, or in a repeat VASP, gives the permittivity and the Born charges, and our own scripts impose the crystal's symmetry and the charges' sum rule, and take square roots for the indices."}, "notes": ["Our DFT code calculated the response to a field by perturbation theory in HSE06, on the structure from r²SCAN+rVV10."], "structure": {"cell": {"a": 3.946}, "sites": [["Tl", "1a", 0, 0, 0], ["Br", "1b", 0.5, 0.5, 0.5]], "relaxed_in": "r²SCAN+rVV10", "starting_structure": "a measured one from the Crystallography Open Database"}, "values": {"electronic_permittivity_in_HSE06": 5.53, "refractive_index_in_HSE06": 2.351, "birefringence_in_HSE06": 0}, "notes_on_the_results": {"notes": ["Electronic permittivity ε∞, with the ions held: 5.53. Well below the gap and above the vibrations, the mean gives a refractive index of 2.351.", "Born charges in e, as means over directions: Tl +2.11, Br −2.11."]}, "run_times": {"this_calculation": ["Our DFT code, HSE06 single point (2 atoms, 5×5×5 k-mesh): 4 s on 16 vCPUs (Intel Xeon).", "Our DFT code, HSE06 DFPT permittivity and Born charges with their ground state (2 atoms, 5×5×5 k-mesh, 6×6×6 k-mesh for the field's response in a reduced basis, 3×3×3 k-mesh for the exact exchange in that response): 34 s on 16 vCPUs (Intel Xeon).", "Together these used 10 vCPU-minutes."]}}